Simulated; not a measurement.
{"film": "amorphous In–Ga–Zn oxide (In:Ga:Zn = 3:1:2)", "defect": "an oxygen vacancy", "method": "Plane-wave PAW DFT in VASP 6.6.1, with the potentials In_d, Ga_d_GW, Zn, O and H, at 450 eV, in a periodic amorphous cell of about 72 metal atoms, made self-consistent at the one k-point (¼, ¼, ¼). Each run begins with a rough one in PBEsol, which in a charged cell gives a BRMIX warning, as it starts from neutral atoms. Every run is a single point at a structure that r²SCAN relaxed in our DFT code, in a cell that a learned potential had quenched. A defect's structure is a minimum from a search about one site. It needn't be the lowest there, nor its charge the stable one. The cell has one defect for about 100 O, and a uniform background cancels any charge. Its O are matched to the perfect film's by the least movement, which also names any vacant site, and a distance from the defect is from the nearest of that site and its H. r²SCAN and LAK are meta-GGAs, and HSE06 is a screened hybrid. A quadrupole coupling, as NMR sees it, is C_Q = eQV_zz/h, where V_zz is the largest principal value in size of the electric field gradient at the nucleus, with the atoms at rest and no spin. η is that tensor's asymmetry, from 0 to 1, and near 1 the sign of C_Q means little. Q is 2.85783 for ²H, −25.58 for ¹⁷O, 772 for ¹¹⁵In, 107 for ⁷¹Ga and 122 for ⁶⁷Zn, in mb (Pyykkö, Mol. Phys. 116, 1328, 2018), the last good to 8%. The cores are frozen, so their polarisation is left out. The atoms described are any H, any hydroxyl's O, the nearest metal to any H on metal and, where electrons are trapped, the nearby metal or pair of metals whose spheres gain most s electrons in r²SCAN. Beside an H, those must also match the metals that hold the electrons in our DFT code. If that leaves no O or no metal, the most changed one is added, which is that within 4 Å whose 1s level the defect moves most, up or down. In, Ga and Zn count as bonded to O within 2.65, 2.35 and 2.5 Å, and to H within 2.45, 2.2 and 2.25, and H to O within 1.3.", "film's_making": "The film is modelled by 7 cubic, periodic and stoichiometric cells of 168 atoms, with no surface and no hydrogen of their own. A learned potential cooled each from a melt, at 10 K/ps from 1,900 to 700 K, at no pressure. 1 more of this film's cells was dropped for beginning to crystallise. r²SCAN relaxed the cells to zero pressure, though a cube keeps a shear stress of about 1 GPa, and aged them: it put a vacancy (neutral, and +2) or a proton at each O, or a hydride beside each metal atom, relaxed, undid that and relaxed again, and kept any form that was over 0.04 eV lower with no O–O or metal–metal bond. A wider search can still find lower ones. A sputtered or ALD film isn't made so, and its structure may differ.", "known_errors": "Against PySCF's r²SCAN with all electrons in 11 small molecules, the gradients at In, Ga and Zn were on average 10 to 12% too small with the usual potentials, and 2 to 4% with semicore ones, which free the next s and p shells. With either they were about 4% too small at O, and 3% too large at H. In four cells of amorphous InGaZnO₄, semicore potentials raised In's by 10%, Ga's by 9% and Zn's by 4%. No value here is corrected for that. In five defects' cells with the usual potentials, a cutoff of 600 eV or four k-points moved an element's in r²SCAN by under 1% on average. No larger cell was tried, and no second code has repeated a film.", "lab_check": "Against seven measured couplings of Zn, Ga and O in crystalline oxides and hydroxides, r²SCAN's median miss was 20%, which misses our bar of 15%, LAK's 20% and HSE06's 18%. r²SCAN's were 20 to 26% too small at three Ga, 43% at the one Zn, and up to 17% too large at three O. With semicore potentials, which we tried afterwards, its median miss was 18%. We found none at In or H, or in a film.", "series": "Quadrupole couplings: oxygen vacancies in amorphous In–Ga–Zn oxide (In:Ga:Zn = 3:1:2)", "cell": {"name": "cell 4, site 139", "atoms_with_no_defect": "In36 Ga12 Zn24 O96", "side_Å": 12.93, "film's_density_g/cm³": 6.19}, "charge": "0", "metals_about_the_vacant_site_in_the_perfect_film": "InGaZn2", "atoms_within_4_Å_of_the_defect_or_described_below,_by_their_numbers_in_this_cell,_xyz_in_Å": "the vacant site: 0.00 0.00 0.00; Ga 42: 1.39 -0.08 -0.98; In 32: 0.97 -0.65 1.47; O 158: 0.90 1.72 -1.34; Zn 56: 0.26 2.26 0.87; O 99: 0.07 1.05 2.46; O 118: 0.69 -1.02 -2.41; Zn 62: -1.09 1.97 -1.75; O 140: 0.40 -2.73 0.91; Zn 64: -2.76 -0.71 -0.58; O 102: -2.06 0.26 -2.20; O 81: -1.37 2.74 0.00; O 105: -2.84 0.27 1.22; O 165: -2.27 -2.52 -0.51; O 117: 3.20 -0.52 -1.21; O 113: 2.99 0.49 1.78; Zn 59: -1.85 0.94 2.85; Zn 60: -0.47 -0.07 -3.55; Zn 52: -3.17 2.09 0.53; O 101: 1.71 3.40 1.17; O 150: 1.76 -1.70 3.15", "about_this_form": ["In r²SCAN this form's highest filled level lies 0.3 to 0.7 eV under the conduction edge. ", "The film doesn't go back once this defect is undone, so its changes include a lasting rearrangement."], "nuclei": [{"nucleus": "¹⁷O of atom 158", "is": "the most changed O within 4 Å", "neighbours_(and_how_many_O_each_metal_has)": "Ga at 1.89 Å (4 O), Ga at 1.90 Å (3 O), Zn at 2.05 Å (4 O), Zn at 2.37 Å (4 O)", "from_the_defect_Å": 2.36, "in_the_perfect_film": "Ga at 1.87 Å (4 O), Ga at 1.97 Å (5 O), Zn at 2.00 Å (4 O), In at 2.63 Å (6 O)", "moved_from_there_Å": 0.88, "in_the_perfect_film_in_r²SCAN": {"C_Q_MHz": 4.27, "η": 0.35}, "C_Q_MHz": {"r²SCAN": 3.69, "LAK": 3.49, "HSE06": 3.77}, "η": {"r²SCAN": 0.38, "LAK": 0.37, "HSE06": 0.41}}, {"nucleus": "¹¹⁵In of atom 32", "is": "a metal with a share of the trapped electrons", "neighbours": "O at 2.13, 2.16, 2.23 and 2.34 Å; nearest metal Ga at 2.55 Å", "from_the_defect_Å": 1.88, "in_the_perfect_film": "O at 2.10, 2.11, 2.12, 2.12 and 2.13 Å; nearest metal Zn at 2.94 Å", "moved_from_there_Å": 0.42, "s_electrons_gained_in_r²SCAN": 0.12, "in_the_perfect_film_in_r²SCAN": {"C_Q_MHz": 311, "η": 0.12}, "C_Q_MHz": {"r²SCAN": 357, "LAK": 359, "HSE06": 377}, "η": {"r²SCAN": 0.89, "LAK": 0.94, "HSE06": 0.9}}, {"nucleus": "⁷¹Ga of atom 42", "is": "a metal with a share of the trapped electrons", "neighbours": "O at 1.85, 1.88 and 1.90 Å; nearest metal In at 2.55 Å", "from_the_defect_Å": 1.7, "in_the_perfect_film": "O at 1.84, 1.85, 1.87 and 1.88 Å; nearest metal Zn at 2.92 Å", "moved_from_there_Å": 0.45, "s_electrons_gained_in_r²SCAN": 0.1, "in_the_perfect_film_in_r²SCAN": {"C_Q_MHz": -14.2, "η": 0.57}, "C_Q_MHz": {"r²SCAN": -15.1, "LAK": -16.6, "HSE06": -15.9}, "η": {"r²SCAN": 0.75, "LAK": 0.66, "HSE06": 0.73}}], "other_atoms_within_4_Å": {"columns": "the atom (and its neighbours), its distance from the defect in Å, C_Q in MHz in the perfect film in r²SCAN, the same here in r²SCAN, LAK and HSE06, and η here in r²SCAN", "rows": ["Zn 56 (4 O) 2.43 24.5 38.0 38.7 38.5 0.59", "O 99 (InZn3) 2.68 -1.83 -1.25 -1.14 -1.28 0.83", "O 118 (Ga2Zn) 2.70 2.40 4.38 3.99 4.59 0.24", "Zn 62 (4 O) 2.86 12.9 -18.5 -18.6 -19.1 0.74", "O 140 (In3Zn) 2.91 3.22 2.52 2.38 2.72 0.51", "Zn 64 (4 O) 2.91 -19.2 19.5 19.8 19.9 0.55", "O 102 (InZn3) 3.02 3.37 4.62 4.37 4.78 0.22", "O 81 (GaZn3) 3.06 3.18 3.15 3.04 3.21 0.62", "O 105 (InZn3) 3.10 -2.63 -2.02 -1.95 -2.07 0.60", "O 165 (InZn2) 3.43 3.06 4.90 4.51 5.12 0.12", "O 117 (In2Ga) 3.46 6.13 4.59 4.33 4.74 0.28", "O 113 (In3Ga, was In2Ga) 3.51 4.87 -2.44 -2.35 -2.58 0.73", "Zn 59 (4 O) 3.53 14.9 12.4 12.7 12.6 0.63", "Zn 60 (4 O) 3.58 23.0 26.7 27.1 27.0 0.88", "Zn 52 (4 O) 3.84 -22.4 22.5 23.0 22.9 0.81", "O 101 (Ga2Zn) 3.98 4.10 5.59 5.26 5.75 0.44", "O 150 (In3Zn) 3.99 1.38 -1.45 -1.30 -1.62 0.78"]}, "run_times": ["r²SCAN ground state, with core levels and field gradients, in VASP, 2 runs (167 to 168 atoms): 888 to 1,009 s each on 16 vCPUs (AMD EPYC, Intel Xeon).", "LAK ground state, with core levels and field gradients, in VASP (167 atoms): 1,688 s on 16 vCPUs (Intel Xeon).", "HSE06 ground state, with core levels and field gradients, in VASP (167 atoms): 3,865 s on 16 vCPUs (AMD EPYC)."]}